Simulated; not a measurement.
{"formula": "Al3BC3", "space_group": "P6_3/mmc", "property": "effective masses", "method": {"name": "r²SCAN without spin–orbit coupling or phonons, as the bare bands' conductivity masses, averaged over each edge's carriers at 300 K", "program": "The DFT code and BoltzTraP2 26.3.1", "known_error": "In our tests against HSE06 with spin–orbit coupling, r²SCAN's mean masses were 8% off for the electrons of 12 semiconductors and 13% off for the holes of nine, which were mostly too light."}, "notes": ["A carrier's mass is the harmonic mean over directions.", "The distance to the next band is the least at one k-point, among the states within 0.1 eV of the edge.", "The remaining notes are on the crystal's structure and ground state.", "The gap in r²SCAN is typically 20 to 30% too narrow, by our tests."], "caution": "The crystal's structure or ground state is in some doubt; see the notes after the results.", "structure": {"cell": {"a": 3.411, "c": 15.781}, "sites": [["Al", "2b", 0, 0, 0.25], ["Al", "4f", "1/3", "2/3", 0.1222], ["B", "2a", 0, 0, 0], ["C", "2c", "1/3", "2/3", 0.25], ["C", "4e", 0, 0, 0.091]], "relaxed_in": "r²SCAN", "starting_structure": "a calculated one from the Materials Project"}, "values": {"electron_mass_mₑ": 0.69, "electron_masses_by_direction_mₑ": {"in the ab plane": 0.67, "along c": 0.74}, "electron_density_of_states_mass_mₑ": 1.4, "effective_density_of_conduction_states_at_300_K_per_cm3": 4.2e+19, "conduction_bottom_at": "M", "distance_to_the_next_conduction_band_eV": 0.23, "hole_mass_mₑ": 1.3, "hole_masses_by_direction_mₑ": {"in the ab plane": 1.7, "along c": 0.9}, "hole_density_of_states_mass_mₑ": 2.7, "effective_density_of_valence_states_at_300_K_per_cm3": 1.1e+20, "valence_top_at": "Γ", "distance_to_the_next_valence_band_eV": 0.0}, "ground_state": {"method": "r²SCAN", "program": "dft", "energy_above_hull_meV_per_atom": 6, "magnetic_order": "none"}, "notes_on_the_results": {"notes": ["Two bands meet at the valence top, to within 5 meV.", "The remaining notes are on the crystal's structure and ground state.", "The crystal lies 6 meV per atom above another structure of this formula, one from the Materials Project in space group P6_3cm."]}, "run_times": {"this_property": ["r²SCAN single point with band energies (14 atoms, 98 k-points, bands at 38 k-points): 8 s on 4 vCPUs (AMD EPYC).", "r²SCAN single point with band energies, 5 runs (14 atoms, 98 k-points): from 7 s (bands at 320 k-points) to 10 s (bands at 158 k-points) on 16 vCPUs (AMD EPYC), summing to 43 s.", "BoltzTraP2, band interpolation and Boltzmann transport (14 atoms, 6 bands, 588 irreducible k-points): 45 s on 4 vCPUs (AMD EPYC).", "Together these used 15 vCPU-minutes."]}}